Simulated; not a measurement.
{"formula": "Ti2VB4", "space_group": "Immm", "property": "orbital make-up of the electronic states", "method": {"name": "r²SCAN, with Löwdin's projections of the states", "program": "our DFT code", "known_error": "In our tests on 61 crystals, our DFT code and VASP agreed within 0.05 eV on a centre and 1 point on a share nine times in ten, but another choice of orbitals often changes a share by 10 to 60% of itself, and typically moves a centre by 0.1 eV, or by 0.3 for an early metal's d and 0.7 for a metal's p."}, "notes": ["Our DFT code projects the states on free atoms' orbitals, made orthogonal by Löwdin's method, and our own script averages over energy, so counts and shares are approximate.", "A shell's centre is the mean energy of the middle 80% of its filled states, over all its element's atoms, and its marks are the means around their 10% and 90% points. Its count includes its share of the bonds, so a formally empty shell has one too.", "Energies are from the Fermi level, and states are counted down to −17 eV. A shell may have gaps between its marks, so its centre is a mean and needn't be a level. Weight in a distant band can pull a mark far out, and the centre too.", "Densities of states are of both spins, and are converged to about 5%, except beside narrow peaks and in dips. Those at the Fermi level are averaged over about 0.1 eV, so beside a steep edge they take in its tail.", "The rest of the states lies in shells that aren't named, such as most elements' outer s, or in no orbital, as between the atoms. Most metals' empty p shells aren't projected on, so their neighbours' counts and shares take in part of that weight."], "values": {"filled_shells": {"Ti 3d": {"electrons_per_atom": 2.9, "centre_eV": -1.94, "lower_mark_eV": -5.7, "upper_mark_eV": -0.3}, "V 3d": {"electrons_per_atom": 3.8, "centre_eV": -2.69, "lower_mark_eV": -7.0, "upper_mark_eV": -0.5}, "B 2p": {"electrons_per_atom": 2.6, "centre_eV": -4.56, "lower_mark_eV": -9.2, "upper_mark_eV": -1.9}}, "states_at_the_fermi_level_per_eV_per_atom": 0.35, "mean_states_per_eV_per_atom_in_ranges_from_the_fermi_level": {"−1.5 to 0 eV": 0.42, "−0.3 to 0 eV": 0.38, "0 to 0.3 eV": 0.26, "0 to 1.5 eV": 0.4}, "shares_at_the_fermi_level_percent": {"Ti 3d": 51, "V 3d": 36, "B 2p": 10, "the rest": 3}, "states_at_the_fermi_level_per_eV_per_atom_of_its_element": {"Ti 3d": 0.63, "V 3d": 0.9, "B 2p": 0.061}}, "structure": {"cell": {"a": 3.01, "b": 3.175, "c": 13.603}, "sites": [["Ti", "4i", 0, 0, 0.1848], ["V", "2b", 0, 0.5, 0.5], ["B", "4i", 0, 0, 0.3701], ["B", "4j", 0.5, 0, 0.4365]], "relaxed_in": "r²SCAN", "starting_structure": "a calculated one from the Open Quantum Materials Database"}, "ground_state": {"method": "r²SCAN", "program": "our DFT code", "energy_above_hull_meV_per_atom": 101, "magnetic_order": "none"}, "notes_on_the_results": {"notes": ["Within 1.5 eV of the Fermi level the density of states, per eV and atom and averaged over about 0.1 eV, is highest (0.87) at −0.50 eV. It stays above half of that from −0.68 to −0.28 eV. Within 1.5 eV of the Fermi level it is lowest (0.20) at +0.30 eV."]}, "run_times": {"this_property": ["Our DFT code, r²SCAN single point with density of states (7 atoms, 12×12×12 k-mesh, 22×22×22 k-mesh for the density of states): 18 s on 16 vCPUs (AMD EPYC)."]}}